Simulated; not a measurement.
{"formula": "MgGaAlTe3Se", "space_group": "P1", "property": "electronic permittivity and Born charges", "method": {"name": "HSE06 perturbation theory, with the ions held, on the structure from r²SCAN+rVV10", "program": "dft", "known_error": "In our tests of HSE06 on 19 crystals without moments, the electronic permittivity was typically 2% from the measured one, and at worst 35% too low."}, "notes": ["The indices and the reflectance, at normal incidence, hold well below the gap and above the vibrations, and the polarisability is by Clausius and Mossotti's relation. A single permittivity is a mean over directions, and the single index and the reflectance follow from the mean electronic permittivity. The principal indices are listed lowest first, and the birefringence is their spread.", "Tensors have x along a and y in the plane of a and b, and a Born tensor is that of the atom at its site's listed position, with a row for each direction of the field. An element's sites are numbered in the structure's order.", "The structure's stability wasn't tested in HSE06.", "The values leave out spin–orbit coupling.", "The remaining notes are on the crystal's structure and ground state.", "The gap in r²SCAN+rVV10 is typically 20 to 30% too narrow, by our tests.", "With spin–orbit coupling a gap in r²SCAN+rVV10 is usually too narrow, so it needn't be nearer the real one than the gap without."], "values": {"electronic_permittivity": 6.56, "refractive_index": 2.56, "principal_refractive_indices": [2.527, 2.55, 2.603], "birefringence": 0.075, "reflectance_below_the_gap": 0.192, "electronic_polarisability_Å3_per_formula_unit": 32.8, "electronic_permittivity_tensor": [[6.52, -0.04, -0.05], [-0.04, 6.42, 0.11], [-0.05, 0.11, 6.72]], "born_charges_e": [{"site": "Mg", "mean": 2.07, "tensor": [[2.15, -0.29, -0.02], [0.28, 2.27, 0.01], [-0.06, -0.07, 1.79]]}, {"site": "Ga", "mean": 2.59, "tensor": [[2.53, 0.43, -0.03], [-0.49, 2.45, 0.02], [0.11, 0.06, 2.78]]}, {"site": "Al", "mean": 2.42, "tensor": [[2.3, -0.51, 0], [0.5, 2.34, -0.04], [0.01, 0.06, 2.62]]}, {"site": "Te1", "mean": -1.67, "tensor": [[-1.46, 0.45, 0.31], [0.25, -1.84, 0.43], [0.3, 0.35, -1.72]]}, {"site": "Te2", "mean": -1.64, "tensor": [[-1.41, 0.41, -0.53], [0.22, -1.87, -0.41], [-0.54, -0.46, -1.63]]}, {"site": "Te3", "mean": -1.66, "tensor": [[-1.86, -0.23, -0.3], [-0.36, -1.46, 0.29], [-0.45, 0.42, -1.66]]}, {"site": "Se", "mean": -2.1, "tensor": [[-2.24, -0.26, 0.58], [-0.4, -1.89, -0.3], [0.63, -0.36, -2.17]]}]}, "structure": {"cell": {"a": 6.045, "b": 6.12, "c": 7.111, "alpha": 115.19, "beta": 113.92, "gamma": 90.94}, "sites": [["Mg", "1a", 0, 0, 0], ["Ga", "1a", 0.4735, 0.4727, 0.9912], ["Al", "1a", 0.2389, 0.712, 0.4775], ["Te", "1a", 0.0914, 0.5681, 0.7147], ["Te", "1a", 0.5966, 0.1132, 0.7126], ["Te", "1a", 0.8517, 0.858, 0.2654], ["Se", "1a", 0.377, 0.3757, 0.2534]], "relaxed_in": "r²SCAN+rVV10", "starting_structure": "a calculated one from the Open Quantum Materials Database"}, "ground_state": {"method": "r²SCAN+rVV10", "program": "dft", "energy_above_hull_meV_per_atom": 27, "magnetic_order": "none"}, "run_times": {"this_property": ["HSE06 single point (7 atoms, 3×3×3 k-mesh): 9 s on 16 vCPUs (AMD EPYC).", "HSE06 DFPT permittivity and Born charges with their ground state (7 atoms, 3×3×3 k-mesh, further k-points of its own for the field's response): 6.8 min on 16 vCPUs (AMD EPYC).", "Together these used 1.9 vCPU-hours."]}}